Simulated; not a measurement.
{"formula": "Cu2CrSe4", "space_group": "P-42m", "property": "effective masses", "method": {"name": "r²SCAN+rVV10 without spin–orbit coupling or phonons, as the bare bands' conductivity masses, averaged over each edge's carriers at 300 K", "program": "The DFT code and BoltzTraP2 26.3.1", "known_error": "We have no test on the edges of a gap that may lie between d levels, whose masses depend strongly on the functional."}, "notes": ["A carrier's mass is the harmonic mean over directions.", "The distance to the next band is the least at one k-point, among the states within 0.1 eV of the edge.", "The remaining notes are on the crystal's structure and ground state.", "r²SCAN+rVV10 puts Cu's and Ag's filled d levels too high, so such a compound's gap is typically 0.6 to 1.1 eV too narrow, and can close."], "caution": "Some of these results are doubtful; see the notes after them.", "values": {"electron_mass_mₑ": 2.4, "electron_masses_by_direction_mₑ": {"in the ab plane": 3.3, "along c": 1.5}, "electron_density_of_states_mass_mₑ": 3.4, "effective_density_of_conduction_states_at_300_K_per_cm3": 1.5e+20, "conduction_bottom_at": "Γ", "distance_to_the_next_conduction_band_eV": 0.01, "hole_mass_mₑ": 0.7, "hole_masses_by_direction_mₑ": {"in the ab plane": 0.47, "along c": 32}, "hole_density_of_states_mass_mₑ": 1.6, "effective_density_of_valence_states_at_300_K_per_cm3": 5.3e+19, "valence_top_at": "M", "distance_to_the_next_valence_band_eV": 0.07}, "structure": {"cell": {"a": 5.37, "c": 5.41}, "sites": [["Cu", "2e", 0.5, 0, 0], ["Cr", "1a", 0, 0, 0], ["Se", "4n", 0.2342, 0.2342, 0.258]], "relaxed_in": "r²SCAN+rVV10", "starting_structure": "a calculated one, made by putting other elements into a structure from the Materials Project or the Crystallography Open Database and relaxing it with the learned potential PET-OMat"}, "ground_state": {"method": "r²SCAN+rVV10", "program": "dft", "energy_above_hull_meV_per_atom": 152, "magnetic_order": "none"}, "notes_on_the_results": {"notes": ["HSE06 puts the conduction bottom at X, so the electrons' masses may differ from these.", "The gap of these bands, 0.19 eV, is well under HSE06's with spin–orbit coupling, 0.83, but HSE06 can overstate the gaps of such compounds, so either may be the nearer.", "The remaining notes are on the crystal's structure and ground state.", "Another structure of this formula, one built by analogy with a form of Cu₂WSe₄, in space group I-42m, lies 8 meV per atom below the crystal."]}, "run_times": {"this_property": ["r²SCAN+rVV10 single point with band energies, 2 runs (7 atoms, 128 k-points): 16 s (bands at 45 k-points) and 22 s (bands at 105 k-points) on 4 vCPUs (AMD EPYC).", "r²SCAN+rVV10 single point with band energies, 4 runs (7 atoms, 128 k-points): from 14 s to 16 s (both of those: bands at 320 k-points) on 16 vCPUs (AMD EPYC), summing to 60 s.", "BoltzTraP2, band interpolation and Boltzmann transport (7 atoms, 6 bands, 588 irreducible k-points): 30 s on 4 vCPUs (AMD EPYC).", "Together these used 21 vCPU-minutes."]}}